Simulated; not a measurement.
{"formula": "Cu13As2", "space_group": "P-1", "property": "plasma frequency and Fermi velocity", "method": {"name": "r²SCAN", "program": "The DFT code and BoltzTraP2 26.3.1", "known_error": "In our tests on 28 metals, its plasma frequencies missed the measured ones by 13% in the median and were mostly too high, most of all in the magnets Fe and FeSn, at 1.7 and 2.6 times the measured."}, "notes": ["BoltzTraP2 interpolated the bands from 4713 irreducible k-points. The sums over the Fermi surface are at 300 K, without spin–orbit coupling. The plasma frequency is Drude's, unscreened. All electrons are taken to have one mean free path λ, which isn't calculated. Correlations that make electrons heavier are left out."], "values": {"plasma_frequency_eV": 5.1, "rms_fermi_velocity_1e5_m_per_s": 6.63, "resistivity_times_mean_free_path_1e-16_ohm_m2": 13.2, "lowest_plasma_frequency_eV": 4.59, "highest_plasma_frequency_eV": 5.42, "resistivity_times_mean_free_path_along_best_axis_1e-16_ohm_m2": 12.0, "resistivity_times_mean_free_path_along_worst_axis_1e-16_ohm_m2": 15.7}, "structure": {"cell": {"a": 4.409, "b": 5.836, "c": 7.817, "alpha": 71.61, "beta": 74.37, "gamma": 82.21}, "sites": [["Cu", "1a", 0, 0, 0], ["Cu", "2i", 0.0525, 0.4055, 0.7466], ["Cu", "2i", 0.2127, 0.1978, 0.1939], ["Cu", "2i", 0.2628, 0.602, 0.9362], ["Cu", "2i", 0.3168, 0.0024, 0.671], ["Cu", "2i", 0.419, 0.3934, 0.3881], ["Cu", "2i", 0.4809, 0.7974, 0.1241], ["As", "2i", 0.1628, 0.7789, 0.4488]], "relaxed_in": "r²SCAN", "starting_structure": "a calculated one from the Alexandria database"}, "ground_state": {"method": "r²SCAN", "program": "dft", "energy_above_hull_meV_per_atom": 48, "magnetic_order": "none"}, "notes_on_the_results": {"notes": ["The plasma frequency is 5.42 eV at 18° from c, 5.24 at 19° from the normal to the bc plane and 4.59 at 12° from the normal to the ac plane, with a root mean square of 5.10. On their own k-mesh, these sums have 0.28 states per eV and atom at the Fermi level.", "The resistivity times λ is 12.0 × 10⁻¹⁶ Ω m² at 8° from [101], 12.5 at 30° from [10−1] and 15.7 at 11° from the normal to the ac plane, with a harmonic mean of 13.2."]}, "run_times": {"this_property": ["r²SCAN single point with band energies, 17 runs (15 atoms, 270 k-points): from 22 s (bands at 218 k-points) to 82 s (bands at 589 k-points) on 16 vCPUs, summing to 12 min.", "BoltzTraP2, band interpolation and Boltzmann transport, 3 runs (15 atoms, 6 bands): from 5 s (218 irreducible k-points) to 16 s (1,766 irreducible k-points) on 4 vCPUs (AMD EPYC), summing to 28 s.", "BoltzTraP2, band interpolation and Boltzmann transport (15 atoms, 6 bands, 4,713 irreducible k-points): 44 s on 32 vCPUs (Intel Xeon).", "Together these used 3.5 vCPU-hours."]}}